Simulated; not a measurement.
{"material": "IrSn₂ on GaAs(001)", "family": "metallic compounds on III–V and II–VI semiconductors", "design": {"semiconductor": "GaAs", "face": "(001)", "contact": "IrSn2"}, "name": "IrSn₂ on GaAs(001)", "semiconductor": "GaAs", "semiconductor_face": "(001)", "contact": "IrSn2", "contact_structure": "relaxed from COD 9009019", "contact_space_group": "Fm-3m", "spin": "none, so any magnetic order is left out", "terminating_element": null, "segregated_element": null, "method": "Periodic cells of alternating semiconductor and contact, each with two interfaces and its own orientation of the contact, which takes the strain. The learned potential PET-MAD chose each cell's endings and arrangement. Our DFT code then relaxed all but the semiconductor's middle in r²SCAN (PAW, 480 eV). A barrier joins r²SCAN's Fermi level to the bulk's HSE06 band edges through the electrostatic potential in that middle, with spin–orbit coupling in the valence edge. It and the interface energy are means of the cell's two interfaces. The interface energy is against the bulk semiconductor and the strained contact, whose strain energy is the learned potential's, at the chemical potentials given, which are in the middle of any range that is left free, and against the pure element for any added atoms. That with no reservoir has each cell at the potentials that favour it least, of those that the two crystals allow. A relaxation has settled once its forces are under 0.12 eV/Å and the next step promises under 0.03 eV, or once they are under 0.35 eV/Å and two steps have gained under 0.03 eV.", "check_against_measurements": {"summary": "This method failed its comparison with measurements on such contacts. Against 47 published barriers of cleanly laid contacts on III–V crystals, nearly all pure metals and two on an antimony-covered face, it was 0.30 eV off (root mean square), and 0.19 eV too low on average. The difference between two contacts on one crystal was 0.22 eV off, which is worse than the 0.17 eV of predicting none, though the difference between two semiconductors under one metal did beat that. These compounds, the ordered alloys and interface energies are unchecked. So these values are this method's, and aren't known to be a real contact's.", "properties": {}}, "notes": ["arsenic's chemical potential is against its layers as r²SCAN relaxed them, which lie much further apart than in grey arsenic", "every interface is clean and at 0 K; the search lets the outer 3 to 4 Å of each crystal mix, which for a reactive metal can take up most or all of the contact, as that may be only 11 Å thick", "the search is short and can miss the lowest arrangement, and the barriers have no image lowering or band bending", "the k-mesh is shifted to leave out the zone's centre, so states at a band's very edge aren't sampled; a negative barrier means that the Fermi level lies in the band, and its size is rough", "VASP supplied the band edges' small steps from the k-mesh to the true extrema, and the spin–orbit shift"], "electron_barrier_eV": 0.78, "hole_barrier_eV": 0.45, "hse06_band_gap_eV": 1.23, "interface_energy_J_per_m2": 0.91, "interface_energy_with_no_reservoir_J_per_m2": 1.16, "values_are": "means over the cells", "cells_without_a_result": 0, "barrier_standard_error_eV": 0.12, "barrier_standard_error_is": "from these cells' scatter", "chemical_potentials_against_the_elements_eV": {"Ga": -0.45, "As": -0.45, "Ir": -0.57, "Sn": -0.29}, "cells": [{"contact_face": "(100)", "contact_strains_percent": [-0.4, -0.4], "area_angstrom2": 80.4, "formula": "As35Ga39Ir17Sn40", "electron_barrier_eV": 0.9, "hole_barrier_eV": 0.33, "interface_energy_J_per_m2": 1.05, "k_mesh": [4, 4, 1], "largest_force_eV_per_angstrom": 0.079, "relaxation_settled": true, "thickest_mixed_layer_angstrom": 0.0, "contact_atoms": 57, "contact_atoms_over_3.6_angstrom_from_the_semiconductors": 41, "structure_from_the_learned_potential": {"lattice_angstrom": [[4.01, 8.019, 0.0], [-8.019, 4.01, 0.0], [-0.522, -3.49, 37.192]], "species": ["Sn", "Sn", "Sn", "Sn", "Sn", "Sn", "Sn", "Sn", "Ir", "Ir", "Ir", "Ir", "Sn", "Sn", "Sn", "Sn", "Sn", "Sn", "Sn", "Sn", "Ga", "Ga", "Ga", "Ga", "Ga", "As", "As", "As", "As", "As", "Ga", "Ga", "Ga", "Ga", "Ga", "As", "As", "As", "As", "As", "Ga", "Ga", "Ga", "Ga", "Ga", "As", "As", "As", "As", "As", "Ga", "Ga", "Ga", "Ga", "Ga", "As", "As", "As", "As", "As", "Ga", "Ga", "Ga", "Ga", "Ga", "As", "As", "As", "As", "As", "Ga", "Ga", "Ga", "Ga", "Ga", "As", "As", "As", "As", "As", "Ga", "Ga", "Ga", "Ga", "Ga", "As", "As", "As", "As", "As", "Ga", "Ga", "Ga", "Ga", "Ir", "Sn", "Sn", "Sn", "Sn", "Sn", "Sn", "Sn", "Sn", "Ir", "Ir", "Ir", "Ir", "Sn", "Sn", "Sn", "Sn", "Sn", "Sn", "Sn", "Sn", "Ir", "Ir", "Ir", "Ir", "Sn", "Sn", "Sn", "Sn", "Sn", "Sn", "Sn", "Sn", "Ir", "Ir", "Ir", "Ir"], "cartesian_positions_angstrom": [[1.631, 8.424, -15.509], [-0.383, 4.433, -15.502], [0.66, 1.366, -15.472], [-3.41, 3.389, -15.455], [2.618, 5.385, -15.449], [-1.454, 7.424, -15.444], [-2.424, 10.377, -15.411], [-4.421, 6.383, -15.402], [-1.331, 2.409, -13.967], [0.615, 6.458, -13.941], [-5.406, 4.33, -13.807], [-3.498, 8.385, -13.71], [-0.18, 4.352, -12.33], [1.517, 8.544, -12.325], [-1.417, 7.284, -12.297], [-3.187, 3.605, -12.288], [-2.338, 10.356, -12.207], [2.634, 5.672, -12.198], [0.488, 1.212, -12.224], [-4.457, 6.359, -12.162], [-6.077, 6.047, -9.991], [-1.118, 6.04, -9.85], [-2.932, 1.967, -9.823], [1.439, 5.966, -9.762], [-1.413, 10.016, -9.716], [-1.983, 3.999, -8.641], [1.969, 8.032, -8.514], [-1.974, 7.979, -8.495], [-5.967, 4.065, -8.526], [1.956, 3.958, -8.484], [-3.947, 4.093, -7.12], [-0.005, 0.009, -7.135], [-0.06, 3.93, -7.089], [-4.002, 8.003, -7.11], [0.008, 8.014, -7.025], [-4.0, 2.051, -5.681], [-4.001, 6.035, -5.653], [-4.01, 10.026, -5.704], [-0.007, 1.968, -5.653], [-0.009, 5.971, -5.668], [2.005, 6.015, -4.253], [-2.005, 2.005, -4.253], [-2.005, 6.015, -4.253], [-2.005, 10.024, -4.253], [-6.015, 6.015, -4.253], [2.005, 8.019, -2.835], [-2.005, 4.01, -2.835], [-2.005, 8.019, -2.835], [-6.015, 4.01, -2.835], [2.005, 4.01, -2.835], [-4.01, 8.019, -1.418], [4.01, 8.019, -1.418], [0.0, 4.01, -1.418], [0.0, 8.019, -1.418], [-4.01, 4.01, -1.418], [-4.01, 10.024, 0.0], [0.0, 2.005, 0.0], [0.0, 6.015, 0.0], [-4.01, 2.005, 0.0], [-4.01, 6.015, 0.0], [-2.005, 6.015, 1.418], [-2.005, 10.024, 1.418], [-6.015, 6.015, 1.418], [2.005, 6.015, 1.418], [-2.005, 2.005, 1.418], [-2.005, 8.019, 2.835], [-6.015, 4.01, 2.835], [2.005, 4.01, 2.835], [2.005, 8.019, 2.835], [-2.005, 4.01, 2.835], [0.0, 4.01, 4.253], [0.0, 8.019, 4.253], [-4.01, 4.01, 4.253], [-4.01, 8.019, 4.253], [0.0, 0.0, 4.253], [0.023, 5.986, 5.648], [-4.014, 2.029, 5.703], [-4.072, 5.998, 5.665], [-3.905, 10.042, 5.659], [-0.069, 2.012, 5.697], [2.097, 5.979, 6.981], [-2.025, 5.97, 7.007], [-6.106, 5.974, 7.104], [-2.059, 2.098, 7.182], [-1.95, 10.144, 7.196], [1.99, 7.963, 8.392], [-1.966, 8.002, 8.394], [-5.974, 8.011, 8.445], [-2.186, 4.124, 8.69], [-5.929, 4.123, 8.783], [-3.93, 7.046, 9.46], [0.009, 7.271, 9.623], [0.028, 4.761, 9.617], [3.868, 7.84, 9.886], [-4.06, 4.752, 10.404], [-3.988, 10.041, 12.022], [-5.034, 2.712, 12.026], [-2.889, 7.036, 12.104], [-0.696, 1.224, 12.115], [0.917, 4.686, 12.149], [-2.161, 4.002, 12.176], [-5.784, 5.787, 12.192], [0.164, 7.88, 12.178], [-4.969, 7.954, 13.647], [-2.873, 1.857, 13.686], [-0.947, 5.923, 13.736], [-6.923, 3.889, 13.794], [-4.892, 2.894, 15.281], [-3.938, 9.908, 15.306], [-2.958, 6.928, 15.306], [1.073, 4.924, 15.329], [-5.93, 5.931, 15.332], [-0.91, 0.883, 15.341], [-1.919, 3.894, 15.334], [0.079, 7.917, 15.341], [-1.922, 8.925, 16.902], [2.08, 6.911, 16.938], [-3.926, 4.912, 16.901], [0.088, 2.91, 16.928], [-4.929, 2.91, 18.512], [-0.923, 0.906, 18.533], [-2.922, 6.917, 18.516], [1.083, 4.91, 18.537], [-3.92, 9.923, 18.522], [0.075, 7.927, 18.541], [-5.922, 5.913, 18.529], [-1.928, 3.916, 18.53], [-0.944, 5.921, 20.151], [-4.903, 7.905, 20.138], [-2.946, 1.924, 20.148], [-6.913, 3.907, 20.135]]}, "structure_relaxed_in_r2scan": {"lattice_angstrom": [[4.01, 8.019, 0.0], [-8.019, 4.01, 0.0], [-0.498, -3.487, 37.212]], "species": ["Sn", "Sn", "Sn", "Sn", "Sn", "Sn", "Sn", "Sn", "Ir", "Ir", "Ir", "Ir", "Sn", "Sn", "Sn", "Sn", "Sn", "Sn", "Sn", "Sn", "Ga", "Ga", "Ga", "Ga", "Ga", "As", "As", "As", "As", "As", "Ga", "Ga", "Ga", "Ga", "Ga", "As", "As", "As", "As", "As", "Ga", "Ga", "Ga", "Ga", "Ga", "As", "As", "As", "As", "As", "Ga", "Ga", "Ga", "Ga", "Ga", "As", "As", "As", "As", "As", "Ga", "Ga", "Ga", "Ga", "Ga", "As", "As", "As", "As", "As", "Ga", "Ga", "Ga", "Ga", "Ga", "As", "As", "As", "As", "As", "Ga", "Ga", "Ga", "Ga", "Ga", "As", "As", "As", "As", "As", "Ga", "Ga", "Ga", "Ga", "Ir", "Sn", "Sn", "Sn", "Sn", "Sn", "Sn", "Sn", "Sn", "Ir", "Ir", "Ir", "Ir", "Sn", "Sn", "Sn", "Sn", "Sn", "Sn", "Sn", "Sn", "Ir", "Ir", "Ir", "Ir", "Sn", "Sn", "Sn", "Sn", "Sn", "Sn", "Sn", "Sn", "Ir", "Ir", "Ir", "Ir"], "cartesian_positions_angstrom": [[1.599, 8.436, -15.523], [-0.373, 4.444, -15.518], [0.658, 1.37, -15.479], [-3.419, 3.396, -15.478], [2.621, 5.391, -15.464], [-1.457, 7.428, -15.471], [-2.413, 10.384, -15.436], [-4.424, 6.405, -15.431], [-1.345, 2.422, -13.99], [0.612, 6.461, -13.941], [-5.4, 4.353, -13.81], [-3.477, 8.405, -13.737], [-0.204, 4.328, -12.38], [1.537, 8.532, -12.334], [-1.416, 7.286, -12.305], [-3.22, 3.594, -12.308], [-2.342, 10.36, -12.212], [2.616, 5.617, -12.208], [0.491, 1.21, -12.233], [-4.473, 6.394, -12.184], [-6.074, 6.07, -9.979], [-1.13, 6.019, -9.824], [-2.927, 1.95, -9.768], [1.426, 5.979, -9.739], [-1.395, 10.018, -9.708], [-1.972, 3.989, -8.625], [1.985, 8.023, -8.49], [-1.988, 7.965, -8.498], [-5.988, 4.07, -8.527], [1.979, 3.972, -8.459], [-3.955, 4.093, -7.126], [0.004, 0.008, -7.112], [-0.046, 3.927, -7.072], [-3.999, 8.006, -7.093], [-0.001, 8.011, -7.019], [-4.005, 2.054, -5.685], [-4.002, 6.036, -5.651], [-4.007, 10.025, -5.694], [-0.002, 1.965, -5.644], [-0.008, 5.968, -5.662], [2.005, 6.015, -4.253], [-2.005, 2.005, -4.253], [-2.005, 6.015, -4.253], [-2.005, 10.024, -4.253], [-6.015, 6.015, -4.253], [2.005, 8.019, -2.835], [-2.005, 4.01, -2.835], [-2.005, 8.019, -2.835], [-6.015, 4.01, -2.835], [2.005, 4.01, -2.835], [-4.01, 8.019, -1.418], [4.01, 8.019, -1.418], [0.0, 4.01, -1.418], [0.0, 8.019, -1.418], [-4.01, 4.01, -1.418], [-4.01, 10.024, 0.0], [0.0, 2.005, 0.0], [0.0, 6.015, 0.0], [-4.01, 2.005, 0.0], [-4.01, 6.015, 0.0], [-2.005, 6.015, 1.418], [-2.005, 10.024, 1.418], [-6.015, 6.015, 1.418], [2.005, 6.015, 1.418], [-2.005, 2.005, 1.418], [-2.005, 8.019, 2.835], [-6.015, 4.01, 2.835], [2.005, 4.01, 2.835], [2.005, 8.019, 2.835], [-2.005, 4.01, 2.835], [0.0, 4.01, 4.253], [0.0, 8.019, 4.253], [-4.01, 4.01, 4.253], [-4.01, 8.019, 4.253], [0.0, 0.0, 4.253], [0.014, 5.99, 5.65], [-4.018, 2.024, 5.689], [-4.075, 5.998, 5.668], [-3.9, 10.04, 5.654], [-0.076, 2.016, 5.69], [2.099, 5.978, 6.962], [-2.028, 5.974, 7.025], [-6.117, 5.97, 7.1], [-2.069, 2.115, 7.17], [-1.947, 10.145, 7.197], [1.992, 7.973, 8.355], [-1.96, 8.016, 8.414], [-5.978, 8.012, 8.443], [-2.212, 4.108, 8.688], [-5.907, 4.122, 8.761], [-3.942, 7.072, 9.459], [0.034, 7.243, 9.6], [-0.004, 4.741, 9.581], [3.892, 7.816, 9.824], [-4.061, 4.785, 10.418], [-3.972, 9.961, 12.0], [-4.998, 2.775, 12.063], [-2.918, 6.969, 12.136], [-0.792, 1.033, 12.147], [0.999, 4.864, 12.155], [-2.055, 4.004, 12.107], [-5.875, 5.829, 12.12], [0.111, 7.921, 12.154], [-4.988, 7.902, 13.672], [-2.87, 1.884, 13.665], [-0.947, 5.962, 13.744], [-6.926, 3.857, 13.745], [-4.89, 2.904, 15.292], [-3.936, 9.889, 15.304], [-2.963, 6.925, 15.337], [1.057, 4.909, 15.329], [-5.92, 5.892, 15.321], [-0.894, 0.904, 15.332], [-1.928, 3.91, 15.319], [0.091, 7.926, 15.344], [-1.915, 8.936, 16.892], [2.092, 6.917, 16.886], [-3.921, 4.918, 16.93], [0.094, 2.9, 16.905], [-4.922, 2.907, 18.514], [-0.907, 0.9, 18.533], [-2.912, 6.927, 18.532], [1.096, 4.918, 18.533], [-3.916, 9.933, 18.523], [0.09, 7.936, 18.531], [-5.919, 5.931, 18.532], [-1.913, 3.92, 18.521], [-0.924, 5.927, 20.164], [-4.896, 7.922, 20.183], [-2.925, 1.928, 20.175], [-6.894, 3.916, 20.165]]}}, {"contact_face": "(111)", "contact_strains_percent": [6.9, 2.9], "area_angstrom2": 96.5, "formula": "As48Ga49Ir20Sn45", "electron_barrier_eV": 0.66, "hole_barrier_eV": 0.57, "interface_energy_J_per_m2": 0.76, "k_mesh": [4, 2, 1], "largest_force_eV_per_angstrom": 0.094, "relaxation_settled": true, "thickest_mixed_layer_angstrom": 0.0, "contact_atoms": 65, "contact_atoms_over_3.6_angstrom_from_the_semiconductors": 49, "structure_from_the_learned_potential": {"lattice_angstrom": [[-8.019, 0.0, 0.0], [-4.01, -12.029, 0.0], [-3.489, -5.966, 38.804]], "species": ["Ir", "Ir", "Ir", "Ir", "Ir", "Sn", "Sn", "Sn", "Sn", "Sn", "Sn", "Sn", "Sn", "Sn", "Sn", "Ga", "As", "As", "As", "As", "As", "As", "Ga", "Ga", "Ga", "Ga", "Ga", "Ga", "As", "As", "As", "As", "As", "As", "Ga", "Ga", "Ga", "Ga", "Ga", "Ga", "As", "As", "As", "As", "As", "As", "Ga", "Ga", "Ga", "Ga", "Ga", "Ga", "As", "As", "As", "As", "As", "As", "Ga", "Ga", "Ga", "Ga", "Ga", "Ga", "As", "As", "As", "As", "As", "As", "Ga", "Ga", "Ga", "Ga", "Ga", "Ga", "As", "As", "As", "As", "As", "As", "Ga", "Ga", "Ga", "Ga", "Ga", "Ga", "As", "As", "As", "As", "As", "As", "Ga", "Ga", "Ga", "Ga", "Ga", "Ga", "As", "As", "As", "As", "As", "As", "Ga", "Ga", "Ga", "Ga", "Ga", "Ga", "Sn", "Sn", "Sn", "Sn", "Sn", "Ir", "Ir", "Ir", "Ir", "Ir", "Sn", "Sn", "Sn", "Sn", "Sn", "Sn", "Sn", "Sn", "Sn", "Sn", "Ir", "Ir", "Ir", "Ir", "Ir", "Sn", "Sn", "Sn", "Sn", "Sn", "Sn", "Sn", "Sn", "Sn", "Sn", "Ir", "Ir", "Ir", "Ir", "Ir", "Sn", "Sn", "Sn", "Sn", "Sn", "Sn", "Sn", "Sn", "Sn", "Sn"], "cartesian_positions_angstrom": [[-4.174, -5.572, -15.874], [-4.183, -10.561, -15.822], [-8.175, -8.055, -15.617], [-8.106, -3.337, -15.65], [-4.091, -0.749, -15.652], [-6.802, -10.367, -15.362], [-6.784, -5.741, -15.346], [-6.735, -0.905, -15.003], [-2.751, -3.214, -15.018], [-2.821, -8.058, -14.802], [-7.236, -8.04, -13.087], [-7.519, -3.794, -13.061], [-3.507, -0.251, -13.061], [-4.563, -11.785, -13.081], [-4.548, -4.206, -13.005], [-4.486, -8.025, -12.691], [-7.988, -10.102, -11.487], [-7.984, -5.974, -11.486], [-4.044, -9.962, -11.28], [-4.04, -6.09, -11.275], [-7.983, -1.845, -11.343], [-3.974, -2.149, -11.298], [-9.971, -10.034, -9.984], [-9.966, -6.018, -9.981], [-6.07, -10.068, -9.913], [-6.07, -5.985, -9.909], [-1.952, -2.077, -9.902], [-5.993, -1.933, -9.903], [-10.004, -8.026, -8.563], [-6.064, -8.026, -8.531], [-6.025, -3.976, -8.514], [-2.011, -0.04, -8.51], [-1.973, -4.059, -8.499], [-10.001, -11.987, -8.495], [-4.023, -8.021, -7.139], [-8.032, -8.023, -7.082], [-4.01, -4.025, -7.101], [-4.012, -12.014, -7.094], [-8.006, -12.039, -7.069], [-8.004, -4.007, -7.066], [-8.019, -6.019, -5.666], [-8.018, -1.993, -5.671], [-4.01, -6.03, -5.688], [-4.008, -2.022, -5.672], [-8.019, -10.028, -5.667], [-4.01, -10.011, -5.685], [-6.015, -10.024, -4.253], [-6.015, -6.015, -4.253], [-10.024, -10.024, -4.253], [-10.024, -6.015, -4.253], [-2.005, -2.005, -4.253], [-6.015, -2.005, -4.253], [-6.015, -8.019, -2.835], [-6.015, -4.01, -2.835], [-10.024, -8.019, -2.835], [-2.005, -4.01, -2.835], [-2.005, 0.0, -2.835], [-6.015, 0.0, -2.835], [-4.01, -12.029, -1.418], [-4.01, -8.019, -1.418], [-8.019, -12.029, -1.418], [-8.019, -8.019, -1.418], [-8.019, -4.01, -1.418], [-4.01, -4.01, -1.418], [-4.01, -10.024, 0.0], [-4.01, -6.015, 0.0], [-8.019, -10.024, 0.0], [-8.019, -6.015, 0.0], [-8.019, -2.005, 0.0], [-4.01, -2.005, 0.0], [-6.015, -2.005, 1.418], [-10.024, -10.024, 1.418], [-2.005, -2.005, 1.418], [-6.015, -10.024, 1.418], [-6.015, -6.015, 1.418], [-2.005, -6.015, 1.418], [-10.024, -12.029, 2.835], [-10.024, -8.019, 2.835], [-6.015, -12.029, 2.835], [-6.015, -8.019, 2.835], [-6.015, -4.01, 2.835], [-2.005, -4.01, 2.835], [-4.01, -4.01, 4.253], [-8.019, -12.029, 4.253], [-8.019, -4.01, 4.253], [-4.01, -12.029, 4.253], [-4.01, -8.019, 4.253], [-8.019, -8.019, 4.253], [-4.047, -2.005, 5.618], [-8.03, -10.033, 5.688], [-7.999, -2.006, 5.68], [-4.0, -10.017, 5.697], [-4.02, -6.006, 5.689], [-8.011, -6.022, 5.696], [-2.059, -2.002, 6.978], [-2.012, -5.974, 7.097], [-6.022, -10.055, 7.096], [-5.974, -2.002, 7.116], [-10.018, -9.97, 7.144], [-6.01, -6.06, 7.143], [-2.004, -3.916, 8.488], [-2.005, -0.088, 8.483], [-5.981, -4.027, 8.561], [-9.991, -12.006, 8.563], [-5.975, -8.107, 8.578], [-9.984, -7.924, 8.58], [-7.97, -3.246, 9.769], [-7.974, -0.742, 9.77], [-3.963, -4.024, 9.992], [-7.97, -12.01, 9.992], [-7.943, -7.642, 10.021], [-3.936, -8.39, 10.019], [-5.016, -2.005, 11.629], [-5.085, -6.627, 11.711], [-9.099, -9.408, 11.707], [-9.087, -4.59, 11.769], [-5.078, -11.438, 11.769], [-7.715, -2.003, 12.207], [-7.721, -6.844, 12.395], [-3.713, -9.18, 12.396], [-7.696, -11.635, 12.446], [-3.684, -4.394, 12.447], [-2.343, -2.001, 13.24], [-10.412, -11.695, 13.293], [-6.402, -4.345, 13.295], [-2.394, -6.9, 13.326], [-6.409, -9.134, 13.325], [-7.656, -11.62, 15.162], [-3.673, -9.246, 15.155], [-7.682, -6.781, 15.157], [-3.643, -4.409, 15.163], [-7.689, -2.001, 15.062], [-2.302, -1.998, 15.951], [-10.365, -11.653, 15.965], [-6.342, -9.199, 16.008], [-2.331, -6.822, 16.01], [-6.352, -4.372, 15.967], [-9.029, -9.231, 16.793], [-5.016, -6.797, 16.798], [-9.034, -4.406, 16.812], [-5.003, -2.0, 16.77], [-5.028, -11.622, 16.808], [-2.266, -2.003, 18.678], [-10.346, -11.639, 18.672], [-6.297, -9.184, 18.711], [-2.286, -6.838, 18.714], [-6.331, -4.39, 18.676], [-8.998, -4.396, 19.535], [-4.962, -2.0, 19.482], [-4.989, -11.628, 19.53], [-8.991, -9.204, 19.504], [-4.978, -6.821, 19.511], [-7.674, -11.598, 20.224], [-3.645, -9.257, 20.388], [-7.652, -6.77, 20.39], [-3.665, -4.435, 20.254], [-7.64, -2.001, 20.415], [-9.071, -4.359, 22.231], [-4.708, -2.001, 22.13], [-5.044, -11.668, 22.225], [-8.9, -9.166, 22.17], [-4.887, -6.87, 22.183]]}, "structure_relaxed_in_r2scan": {"lattice_angstrom": [[-8.019, 0.0, 0.0], [-4.01, -12.029, 0.0], [-3.454, -5.948, 38.827]], "species": ["Ir", "Ir", "Ir", "Ir", "Ir", "Sn", "Sn", "Sn", "Sn", "Sn", "Sn", "Sn", "Sn", "Sn", "Sn", "Ga", "As", "As", "As", "As", "As", "As", "Ga", "Ga", "Ga", "Ga", "Ga", "Ga", "As", "As", "As", "As", "As", "As", "Ga", "Ga", "Ga", "Ga", "Ga", "Ga", "As", "As", "As", "As", "As", "As", "Ga", "Ga", "Ga", "Ga", "Ga", "Ga", "As", "As", "As", "As", "As", "As", "Ga", "Ga", "Ga", "Ga", "Ga", "Ga", "As", "As", "As", "As", "As", "As", "Ga", "Ga", "Ga", "Ga", "Ga", "Ga", "As", "As", "As", "As", "As", "As", "Ga", "Ga", "Ga", "Ga", "Ga", "Ga", "As", "As", "As", "As", "As", "As", "Ga", "Ga", "Ga", "Ga", "Ga", "Ga", "As", "As", "As", "As", "As", "As", "Ga", "Ga", "Ga", "Ga", "Ga", "Ga", "Sn", "Sn", "Sn", "Sn", "Sn", "Ir", "Ir", "Ir", "Ir", "Ir", "Sn", "Sn", "Sn", "Sn", "Sn", "Sn", "Sn", "Sn", "Sn", "Sn", "Ir", "Ir", "Ir", "Ir", "Ir", "Sn", "Sn", "Sn", "Sn", "Sn", "Sn", "Sn", "Sn", "Sn", "Sn", "Ir", "Ir", "Ir", "Ir", "Ir", "Sn", "Sn", "Sn", "Sn", "Sn", "Sn", "Sn", "Sn", "Sn", "Sn"], "cartesian_positions_angstrom": [[-4.154, -5.62, -15.979], [-4.15, -10.51, -15.961], [-8.209, -8.045, -15.725], [-8.123, -3.304, -15.672], [-4.122, -0.778, -15.676], [-6.756, -10.356, -15.307], [-6.751, -5.745, -15.319], [-6.799, -0.826, -15.077], [-2.799, -3.282, -15.055], [-2.87, -8.057, -14.94], [-7.253, -8.03, -13.163], [-7.496, -3.784, -13.084], [-3.486, -0.257, -13.092], [-4.54, -11.957, -12.937], [-4.535, -4.06, -12.888], [-4.487, -8.023, -12.776], [-8.0, -10.086, -11.508], [-7.99, -5.973, -11.504], [-4.044, -9.953, -11.31], [-4.04, -6.094, -11.308], [-7.989, -1.932, -11.233], [-3.984, -2.063, -11.202], [-9.979, -10.029, -10.008], [-9.976, -6.015, -10.009], [-6.076, -10.055, -9.945], [-6.069, -5.991, -9.938], [-1.969, -2.08, -9.831], [-5.999, -1.925, -9.825], [-10.003, -8.021, -8.574], [-6.058, -8.024, -8.537], [-6.017, -3.999, -8.494], [-2.005, -0.012, -8.493], [-1.984, -4.083, -8.473], [-10.008, -11.954, -8.466], [-4.016, -8.02, -7.151], [-8.032, -8.021, -7.097], [-4.012, -4.035, -7.082], [-4.014, -12.001, -7.077], [-8.003, -12.025, -7.063], [-8.003, -4.016, -7.062], [-8.019, -6.025, -5.663], [-8.019, -1.994, -5.671], [-4.01, -6.039, -5.68], [-4.008, -2.016, -5.671], [-8.018, -10.016, -5.664], [-4.011, -9.999, -5.676], [-6.015, -10.024, -4.253], [-6.015, -6.015, -4.253], [-10.024, -10.024, -4.253], [-10.024, -6.015, -4.253], [-2.005, -2.005, -4.253], [-6.015, -2.005, -4.253], [-6.015, -8.019, -2.835], [-6.015, -4.01, -2.835], [-10.024, -8.019, -2.835], [-2.005, -4.01, -2.835], [-2.005, 0.0, -2.835], [-6.015, 0.0, -2.835], [-4.01, -12.029, -1.418], [-4.01, -8.019, -1.418], [-8.019, -12.029, -1.418], [-8.019, -8.019, -1.418], [-8.019, -4.01, -1.418], [-4.01, -4.01, -1.418], [-4.01, -10.024, 0.0], [-4.01, -6.015, 0.0], [-8.019, -10.024, 0.0], [-8.019, -6.015, 0.0], [-8.019, -2.005, 0.0], [-4.01, -2.005, 0.0], [-6.015, -2.005, 1.418], [-10.024, -10.024, 1.418], [-2.005, -2.005, 1.418], [-6.015, -10.024, 1.418], [-6.015, -6.015, 1.418], [-2.005, -6.015, 1.418], [-10.024, -12.029, 2.835], [-10.024, -8.019, 2.835], [-6.015, -12.029, 2.835], [-6.015, -8.019, 2.835], [-6.015, -4.01, 2.835], [-2.005, -4.01, 2.835], [-4.01, -4.01, 4.253], [-8.019, -12.029, 4.253], [-8.019, -4.01, 4.253], [-4.01, -12.029, 4.253], [-4.01, -8.019, 4.253], [-8.019, -8.019, 4.253], [-4.029, -2.005, 5.623], [-8.032, -10.035, 5.681], [-7.99, -2.005, 5.688], [-4.005, -10.016, 5.692], [-4.024, -6.005, 5.681], [-8.015, -6.024, 5.691], [-2.04, -2.008, 7.012], [-2.017, -5.978, 7.097], [-6.027, -10.064, 7.099], [-5.962, -2.006, 7.121], [-10.021, -9.956, 7.134], [-6.013, -6.083, 7.134], [-1.998, -3.941, 8.508], [-1.991, -0.074, 8.512], [-5.983, -4.052, 8.545], [-9.987, -11.988, 8.545], [-5.985, -8.115, 8.577], [-9.993, -7.926, 8.578], [-7.947, -3.249, 9.788], [-7.937, -0.76, 9.795], [-3.977, -4.026, 9.993], [-7.983, -12.026, 9.991], [-7.943, -7.566, 10.029], [-3.935, -8.462, 10.026], [-5.011, -2.01, 11.598], [-5.106, -6.582, 11.636], [-9.12, -9.454, 11.639], [-9.133, -4.584, 11.787], [-5.132, -11.454, 11.785], [-7.722, -2.011, 12.156], [-7.716, -6.769, 12.381], [-3.71, -9.272, 12.376], [-7.721, -11.628, 12.452], [-3.699, -4.427, 12.455], [-2.392, -2.015, 13.25], [-10.424, -11.71, 13.283], [-6.407, -4.338, 13.29], [-2.416, -6.936, 13.304], [-6.431, -9.117, 13.309], [-7.671, -11.621, 15.156], [-3.682, -9.243, 15.131], [-7.695, -6.797, 15.13], [-3.65, -4.421, 15.157], [-7.703, -2.006, 15.022], [-2.319, -2.012, 15.936], [-10.39, -11.682, 15.942], [-6.357, -9.213, 15.988], [-2.35, -6.838, 15.982], [-6.371, -4.374, 15.948], [-9.046, -9.238, 16.789], [-5.039, -6.81, 16.793], [-9.036, -4.413, 16.797], [-5.022, -2.01, 16.742], [-5.036, -11.633, 16.793], [-2.266, -1.987, 18.645], [-10.329, -11.597, 18.648], [-6.279, -9.166, 18.688], [-2.272, -6.827, 18.683], [-6.314, -4.395, 18.654], [-8.973, -4.404, 19.506], [-4.963, -1.993, 19.431], [-4.967, -11.594, 19.506], [-8.976, -9.173, 19.496], [-4.962, -6.829, 19.508], [-7.66, -11.59, 20.201], [-3.644, -9.233, 20.397], [-7.649, -6.767, 20.395], [-3.648, -4.433, 20.212], [-7.639, -1.983, 20.35], [-8.982, -4.328, 22.192], [-4.779, -1.98, 22.066], [-4.969, -11.642, 22.198], [-8.892, -9.144, 22.166], [-4.896, -6.84, 22.184]]}}], "notes_on_the_results": {"notes": ["the search could add or remove atoms at the chemical potentials given, as if from a reservoir, and the interface energy includes what that gained; had the two crystals been their only source, with pure elements left over, the same cells would give 1.16 J/m², or less if those elements reacted in turn", "the calculated gap is 0.2 to 0.4 eV narrower than the measured one"]}, "run_times": ["structure search with the learned potential PET-MAD, 2 runs (131 to 162 atoms): 438 to 501 s each on 16 vCPUs (Intel Xeon).", "r²SCAN relaxation in our DFT code, 2 runs (131 to 162 atoms): 162 to 548 s each on 16 vCPUs (AMD EPYC).", "r²SCAN single point in our DFT code (131 atoms): 257 s on 60 vCPUs (AMD EPYC).", "r²SCAN single point in our DFT code (162 atoms): 251 s on 60 vCPUs (AMD EPYC)."]}